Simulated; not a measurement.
{"formula": "CsKEu2Bi2", "space_group": "P4mm", "property": "magnetic ground state among collinear orders", "method": {"name": "r²SCAN+rVV10", "program": "dft", "known_error": "On compounds whose moments are Eu's in our tests, it told rightly whether a magnet has a net moment or is an antiferromagnet in 40 of 65, gave a net moment to 25 of the 51 antiferromagnets, and gave moments to all 6 that have no magnetic order. Its competing phases and elements may have used any of our builds. Put on one zero, their energies agreed within 0.13 meV per atom in nine of ten, but about one magnetic run in fifty ended in another state."}, "notes": ["The moments are spins alone, and a site's is that within a sphere whose radius is about 0.4 of its atom's shortest bond.", "A label such as Bi1 counts that element's sites, in the structure's order.", "The values with spin–orbit coupling rest on a further run, with no atom moved and the spins started along c. All the others leave it out.", "r²SCAN can make the volume of a compound of divalent Eu 5% too small.", "r²SCAN puts europium's filled 4f states too high, so the real gap may be much wider than r²SCAN's.", "With spin–orbit coupling a gap in r²SCAN+rVV10 is usually too narrow, so it needn't be nearer the real one than the gap without."], "caution": "Some of these results are doubtful; see the notes after them.", "values": {"magnetic_order": "ferromagnetic", "kind_of_order_is_decided_in_this_method": false, "net_moment_μB_per_formula_unit": 14.0, "magnetisation_T": 0.6, "site_moments_μB": {"Eu": 6.93, "Bi1": -0.07, "Bi2": -0.07}, "with_spin_orbit": {"sizes_of_spin_moments_μB": {"Eu": 6.91}, "net_spin_moment_μB_per_formula_unit": 13.98}, "without_it_on_the_same_k_points": {"sizes_of_spin_moments_μB": {"Eu": 6.93}, "net_spin_moment_μB_per_formula_unit": 14.0}, "list_of_orders": [{"order": "parallel spins", "energy_meV_per_magnetic_atom": 0}, {"order": "spins opposed in none of the Eu–Eu pairs at 3.94 Å, none at 5.57 Å and all at 8.75 Å", "energy_meV_per_magnetic_atom": 0.4}, {"order": "spins opposed in half of the Eu–Eu pairs at 3.94 Å, all at 5.57 Å and all at 8.75 Å", "energy_meV_per_magnetic_atom": 1.6}, {"order": "spins opposed in half of the Eu–Eu pairs at 3.94 Å, all at 5.57 Å and none at 8.75 Å", "energy_meV_per_magnetic_atom": 1.6}, {"order": "spins opposed in all of the Eu–Eu pairs at 3.94 Å, none at 5.57 Å and all at 8.75 Å", "energy_meV_per_magnetic_atom": 15.0}]}, "structure": {"cell": {"a": 5.566, "c": 8.747}, "sites": [["Cs", "1a", 0, 0, 0], ["K", "1b", 0.5, 0.5, 0.2648], ["Eu", "2c", 0.5, 0, 0.6337], ["Bi", "1a", 0, 0, 0.4293], ["Bi", "1b", 0.5, 0.5, 0.8422]], "relaxed_in": "r²SCAN+rVV10", "starting_structure": "a calculated one from the Open Quantum Materials Database"}, "ground_state": {"method": "r²SCAN+rVV10", "program": "dft", "energy_above_hull_meV_per_atom": 43}, "notes_on_the_results": {"notes": ["By their coarse meshes of k-points, the list's energies can be several meV off.", "The magnetic order is undecided, since the lowest states are too close to rank with confidence. One of them has opposed spins and no net moment, and the values are for another.", "This is the lowest state found from nine collinear starts. The list's distances and energies, per Eu, are from rougher runs with fewer k-points, on the structure relaxed from parallel spins. With the full k-points, and relaxed only where that promised a gain, the best other state lies 0.6 meV per Eu higher. The gap depends on the order: in r²SCAN+rVV10 and on the same k-points, another state, with opposed spins and no net moment, has a gap that is 0.08 eV wider. The list leaves out further states, from +4.9 up."]}}